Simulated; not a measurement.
{"formula": "HoB12", "space_group": "Fm-3m", "property": "surface energy and work function", "of": {"face": "(1 0 0)", "terminations": ["4 B, with 4 B at 1.21 Å beneath it as cut", "HoB4, with 4 B at 1.26 Å beneath it as cut"]}, "method": {"name": "r²SCAN on a slab", "program": "our DFT code", "known_error": "In our r²SCAN tests, work functions were 0.2 eV too low on average and up to 0.7 (37 faces of 16 crystals), and five elements' mean surface energies within 21% of measurement; compounds' are untested."}, "notes": ["The surface stress is rough: in our test on one face of a metal, it went from 0.8 to 1.9 N/m with the mesh and the thickness.", "The cut breaks 28.6 B–B (1.79 Å) and 28.6 Ho–B (2.78 Å) bonds per nm², for the two new faces together.", "The slab's two sides differ, so its energy and stress are their means, and any pair of numbers is in the order of the terminations.", "The slab is bare and stoichiometric. A learned potential (PET-OMat) chose its cut and starting positions, from which r²SCAN relaxed it, with its middle held. A reconstruction may have been missed, and no other thickness was tried.", "The remaining notes are on the crystal's structure and ground state.", "Ho is calculated as trivalent, with its 4f electrons held in the core, so their moment and levels are left out. Its PAW file is pslibrary's, regenerated with an added f projector that was set by agreement with VASP."], "values": {"mean_surface_energy_J_per_m2": 2.73, "work_function_eV": [5.13, 3.61], "mean_tensile_surface_stress_averaged_over_directions_N_per_m": 2.1, "outer_atoms_move_out_from_slab_middle_A": [{"B": -0.18}, {"Ho": -0.14, "B": {"least": -0.26, "greatest": 0.02}}]}, "measured": ["Measured on HoB12 (phase not stated): work function 4.43 eV (compact sample, effective value at 1900 K, thermionic emission)."], "structure": {"cell": {"a": 7.475}, "sites": [["Ho", "4a", 0, 0, 0], ["B", "48i", 0.5, 0.169, 0.169]], "relaxed_in": "r²SCAN", "starting_structure": "a calculated one from the Materials Project", "slab": {"atoms": 78, "thickness_A": 11.2, "surface_cell": {"a": 7.48, "b": 7.48, "gamma": 90.0}}}, "ground_state": {"method": "r²SCAN", "program": "our DFT code", "energy_above_hull_meV_per_atom": 0, "magnetic_order_without_4f_moments": "none"}, "notes_on_the_results": {"notes": ["Relaxing forms new B–B bonds of 1.68 Å in place of severed ones, and doubles the face's cell."]}, "run_times": {"this_property": ["The learned potential PET-OMat, first guess at the structure, which DFT may not use (13 atoms): 9 s on 4 vCPUs (AMD EPYC).", "The learned potential PET-OMat, screening and relaxations of candidate slabs, 3 runs (at most 112 atoms): from 92 s (1 face) to 5.0 min (7 faces) on 16 vCPUs (AMD EPYC), summing to 8.6 min.", "Our DFT code, r²SCAN relaxation in a fixed cell, 4 runs (cell with vacuum): from 16 s (39 atoms, 49 k-points, 6 steps) to 70 s (104 atoms, 21 k-points, 8 steps) on 16 vCPUs (AMD EPYC), summing to 3.3 min.", "Our DFT code, r²SCAN single point, 6 runs: from 13 s (39 atoms, 121 k-points, cell with vacuum) to 80 s (104 atoms, 44 k-points, cell with vacuum) on 16 vCPUs (AMD EPYC), summing to 5.0 min.", "Our DFT code, r²SCAN single point, 2 runs (13 atoms): 43 s (1,936 k-points) and 86 s (2,200 k-points) on 4 vCPUs (AMD EPYC).", "Together these used 4.7 vCPU-hours.", "These runs were for 4 cuts of its faces together."]}}